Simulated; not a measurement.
{"title": "Electromigration barriers: the Si adatom on reconstructed TiSi2(100)", "crystal": {"formula": "TiSi2", "structure": "C54", "space group": "Fddd (70)", "r²SCAN conventional cell's edges in Å, and its angles": [4.779, 8.228, 8.522, 90.0, 90.0, 90.0]}, "face": "A bare cut that is reconstructed in two of its own cells, with periods of 11.8 and 5.9 Å, at 88° and 0° to [0-11]. That is the lowest such form that was found, 0.06 J/m² under the relaxed ideal cut in r²SCAN, without spin. The learned potentials PET-MAD and PET-OMat, and our earlier runs of defects on this face, proposed such forms, and DFT relaxed the likely ones. A wider reconstruction, or another cut or composition, may be lower still. It has Si and Ti outermost.", "method": "Plane-wave PAW DFT, in a periodic slab of 96 atoms, 8.6 Å thick, with its lowest layers held, about 15 Å of vacuum and a dipole correction, at the perfect crystal's lattice at 0 K, with no spin–orbit coupling or zero-point energy. The learned potential PET-MAD proposed the starting structures, and gives none of the values. Structures and vibrations are r²SCAN's, without spin, with 0.25 eV of Gaussian smearing and k-points about 0.23 Å⁻¹ apart. Energies are single points on an interpolated mesh that is twice as fine, extrapolated from 0.15 eV of smearing to none, each with a search for lower electronic and magnetic states at 0.38 Å⁻¹. PBEsol and RPBE take those structures, scaled to their own volumes of the crystal. The smooth cutoff's middle is 360 eV in r²SCAN and 360 eV in the others. The vibrations of form 2, form 3 and the saddle of hop 3 were run separately, in 19 minutes on an H100, and aren't among its listed runs.", "lab_check": "This method missed its lab check. The main method differed from 11 measured barriers of a metal's own adatom, on faces of Al, Cu, Ir, Rh and W, by 22% on average (9 too high), and gave no value for 1 more. Our limit for passing is 20%. Vacancies, formation energies and compounds' faces are unchecked.", "our_tests": "In r²SCAN, on pure metals, larger slabs moved 47 defects' easiest barriers on average by 5% of their mean size (0.29 eV at most, and 8 by over 10%), their formation energies by 10% (0.22 eV, and 22), and 39 activation energies by 4% (0.28 eV, and 7). Denser k-points moved barriers and activation energies by under 1% on average, and δD's prefactor by up to twofold. Compounds' faces weren't tested so. A search can miss a lower form or route. ", "about": "As this defect travels it carries 1 Si atom with it. A migration barrier is the highest saddle of the lowest route found on which the defect advances without end, over the lowest form that has the same atoms, which needn't lie on that route. How much it carries depends on its number too, so the activation energy adds its formation energy, with atoms taken from or given to the bulk. That is an effective energy at 300 °C, with the chemical potentials that the bulk's single defects set at the exact composition. δD is its number per area in equilibrium, with its vibrations' entropy, times its diffusion coefficient and an atom's volume, on a terrace with no steps or thermal expansion. Neither δD nor the activation energy is given where it forms for under 0.15 eV in this slab, since a face with so cheap a defect wouldn't stay in this form. Rates are from classical harmonic transition-state theory, with the forms in equilibrium with each other, and are poor for barriers under about 0.15 eV. All methods use r²SCAN's vibrations of all the free atoms, in which any mode under 0.8 THz counts as that, but for a saddle's unstable one. Diffusion is that of a walk on the listed hops. A hop with no prefactor of its own takes that of r²SCAN's limiting one, and a form with no vibrations of its own takes the entropy of r²SCAN's lowest. The walk's count of parallel paths can be threefold off. The temperatures stand for a working chip, an accelerated test and the hottest step in making its wiring, at zero pressure. The current's force isn't calculated here. Lengths are in Å, volumes in Å³, charges in e and moments in μB. Bader charges are rough, and are left out where the program found their basins unstable.", "search": {"about": "The potential tried the extra atom's hops, alone and in exchange with a neighbour. The defect could have at most two further misplaced atoms or empty sites, within about 5 Å, and no deeper than 1.6 Å, not counting any rise of the reconstruction. That width left out its displaced neighbours. It sought no saddle over 7 eV. r²SCAN screened the likely hops by single points, and refined the lowest routes by climbing-image elastic bands.", "on the potential": {"forms": 58, "elastic bands": 1544}, "in r²SCAN": {"single points": 50, "relaxations": 11, "elastic bands": 6}}, "effective formation energy of its lowest form, eV": {"r²SCAN": -0.07}, "supercell": [[11.8455, 0.0, 0.0], [0.4161, 11.8382, 0.0], [0.0, 0.0, 23.0]], "top layers of the clean face, in r²SCAN": {"Si": {"mean Bader charge": -0.56, "mean moment": 0.0}, "Ti": {"mean Bader charge": 1.25, "mean moment": 0.0}}, "forms, with energies over each method's lowest": [{"form": 1, "energy, eV": {"r²SCAN": 0.0, "PBEsol": 0.0, "RPBE": 0.0}, "in r²SCAN": {"parts": [{"part": "Si adatom", "height over the top": 0.62, "straight beneath": "no atom", "neighbours": {"Si": "1 at 2.33, 1 at 2.40, 1 at 2.50", "Ti": "1 at 2.67, 1 at 2.76"}, "Bader charge": -0.16}], "other atoms far off any site, with that distance": [["Si", 0.76]], "structure": {"elements, in order": "Si24Ti12Si41Ti20", "positions": [[2.0328, 0.9618, 6.5], [7.9556, 0.9618, 6.5], [4.098, 4.9573, 6.5], [10.0208, 4.9573, 6.5], [3.994, 1.9978, 7.6947], [9.9168, 1.9978, 7.6947], [2.1368, 3.9213, 7.6947], [8.0596, 3.9213, 7.6947], [5.0982, 3.9213, 8.8893], [11.021, 3.9213, 8.8893], [1.0326, 1.9978, 8.8893], [6.9554, 1.9978, 8.8893], [2.2408, 6.8809, 6.5], [8.1636, 6.8809, 6.5], [4.306, 10.8764, 6.5], [10.2288, 10.8764, 6.5], [4.202, 7.9169, 7.6947], [10.1248, 7.9169, 7.6947], [2.3448, 9.8404, 7.6947], [8.2676, 9.8404, 7.6947], [5.3062, 9.8404, 8.8893], [11.229, 9.8404, 8.8893], [1.2406, 7.9169, 8.8893], [7.1634, 7.9169, 8.8893], [0.104, 2.9596, 6.5], [6.0268, 2.9596, 6.5], [0.0, 0.0, 7.6947], [5.9228, 0.0, 7.6947], [2.9614, 0.0, 8.8893], [8.8842, 0.0, 8.8893], [0.312, 8.8787, 6.5], [6.2348, 8.8787, 6.5], [0.208, 5.9191, 7.6947], [6.1308, 5.9191, 7.6947], [3.1694, 5.9191, 8.8893], [9.0922, 5.9191, 8.8893], [1.1391, 4.9696, 10.0919], [7.0332, 4.9659, 10.0395], [5.0082, 0.9588, 10.0606], [10.9073, 0.9368, 10.0825], [2.0585, 0.9515, 11.3288], [7.9755, 0.9645, 11.261], [4.098, 4.9891, 11.287], [10.1096, 4.874, 11.3452], [3.942, 2.0513, 12.4836], [9.9502, 1.9526, 12.348], [2.0703, 3.9423, 12.6007], [8.0597, 4.0501, 12.3195], [8.9197, 3.1646, 14.4743], [1.304, 1.4179, 14.3216], [7.0679, 1.9901, 13.6337], [1.3464, 4.9774, 14.9243], [7.1492, 5.0863, 14.9366], [5.0984, 1.4839, 14.9238], [11.0831, 0.3104, 15.0771], [1.3555, 10.8843, 10.093], [7.2429, 10.8727, 10.0262], [5.2188, 6.8934, 10.0816], [11.1155, 6.8625, 10.0765], [2.2747, 6.8608, 11.3342], [8.1768, 6.903, 11.2901], [4.2997, 10.8749, 11.3056], [10.3387, 10.7666, 11.3817], [4.1393, 8.0097, 12.5105], [10.1655, 7.9108, 12.3745], [2.295, 9.8839, 12.61], [8.2636, 9.9975, 12.3384], [5.4181, 9.8399, 13.7392], [9.1655, 9.0366, 14.4088], [1.4112, 7.3255, 14.3376], [7.2023, 7.9792, 13.6938], [1.6479, 10.9239, 14.9557], [6.9341, 11.4373, 14.9253], [5.2074, 7.2057, 14.8348], [11.2196, 6.2063, 15.0723], [5.1794, 3.8484, 13.5413], [4.9517, 4.8759, 15.696], [3.0575, 2.9744, 10.0868], [8.9927, 2.9595, 10.056], [0.1406, 2.9263, 11.2551], [6.051, 2.9501, 11.2999], [0.0181, 0.0534, 12.5225], [5.9202, 0.0616, 12.3994], [3.6978, 11.8335, 13.754], [9.3368, 11.8117, 13.7547], [3.1249, 3.1269, 14.8555], [11.4752, 3.2693, 14.0418], [3.2652, 8.8921, 10.0864], [9.1942, 8.8878, 10.0635], [0.3674, 8.8426, 11.2567], [6.2423, 8.8955, 11.3416], [0.2168, 5.9559, 12.5077], [6.1507, 5.9862, 12.5115], [3.3671, 5.9038, 13.6874], [9.1374, 5.8936, 13.6856], [3.2652, 8.952, 14.8112], [11.7153, 9.2977, 14.0241]]}}}, {"form": 2, "energy, eV": {"r²SCAN": 0.02, "PBEsol": 0.11, "RPBE": 0.01}, "in r²SCAN": {"parts": [{"part": "Si adatom", "height over the top": 0.65, "straight beneath": "no atom", "neighbours": {"Si": "1 at 2.37, 1 at 2.38, 1 at 2.48, 1 at 2.68", "Ti": "1 at 2.67"}}], "other atoms far off any site, with that distance": [["Si", 0.64]], "its vibrations' entropy over form 1's, in k": -0.7, "its share of these defects at 300 °C": 0.26}}, {"form": 3, "energy, eV": {"r²SCAN": 0.16, "PBEsol": 0.15, "RPBE": 0.2}, "in r²SCAN": {"parts": [{"part": "Si adatom", "height over the top": 0.48, "straight beneath": "no atom", "neighbours": {"Si": "1 at 2.27, 1 at 2.34", "Ti": "1 at 2.59, 1 at 2.67"}}], "dumbbell": "Si and Si share Si's site, 2.27 Å apart.", "other atoms far off any site, with that distance": [["Si", 1.15], ["Si", 0.66]], "its vibrations' entropy over form 1's, in k": -1.4, "its share of these defects at 300 °C": 0.01}}, {"form": 4, "energy, eV": {"r²SCAN": 0.3, "PBEsol": 0.22, "RPBE": 0.27}, "in r²SCAN": {"parts": [{"part": "Si adatom", "height over the top": -0.39, "straight beneath": "no atom", "neighbours": {"Si": "1 at 2.28, 2 at 2.45", "Ti": "1 at 2.52, 1 at 2.68, 1 at 2.78"}}], "dumbbell": "Si and Si share Si's site, 2.28 Å apart.", "other atoms far off any site, with that distance": [["Si", 1.09], ["Si", 0.76], ["Si", 0.72]]}}, {"form": 5, "energy, eV": {"r²SCAN": 0.62, "PBEsol": 0.79, "RPBE": 0.58}, "in r²SCAN": {"parts": [{"part": "Si adatom", "height over the top": 1.04, "straight beneath": "no atom", "neighbours": {"Si": "1 at 2.40, 1 at 2.48, 1 at 2.58", "Ti": "1 at 2.76"}}]}}], "hops, with energies likewise": [{"hop": 1, "from form": 4, "to form": 3, "moves": ["Si goes 0.72 Å"], "saddle, eV": {"r²SCAN": 0.31, "PBEsol": 0.22, "RPBE": 0.28}}, {"hop": 2, "from form": 4, "to form": 1, "moves": ["Si goes 2.58 Å, from off the sites to Si's site", "Si goes 2.11 Å, from Si's site to Si's site", "Si goes 2.08 Å, from Si's site to off the sites", "Si goes 1.11 Å, from off the sites to Si's site"], "saddle, eV": {"r²SCAN": 0.8, "PBEsol": 0.7, "RPBE": 0.74}}, {"hop": 3, "from form": 5, "to form": 3, "moves": ["Si goes 1.96 Å", "Si goes 1.4 Å, from Si's site to off the sites"], "saddle, eV": {"r²SCAN": 0.8, "PBEsol": 0.89, "RPBE": 0.77}, "r²SCAN Vineyard prefactor from form 1, THz": 3.5}, {"hop": 4, "from form": 5, "to form": 4, "moves": ["Si goes 2.53 Å, from Si's site to off the sites", "Si goes 1.76 Å, from off the sites to Si's site"], "saddle, eV": {"r²SCAN": 0.91, "PBEsol": 0.81, "RPBE": 0.84}, "r²SCAN Vineyard prefactor from form 1, THz": 17.0}, {"hop": 5, "from form": 1, "to form": 4, "moves": ["Si goes 3.66 Å, from off the sites to Si's site", "Si goes 2.25 Å, from Si's site to off the sites", "Si goes 1.23 Å, from Si's site to off the sites"], "saddle, eV": {"r²SCAN": 1.39, "PBEsol": 1.31, "RPBE": 1.25}, "r²SCAN Vineyard prefactor from form 1, THz": 16.0}], "directions": {"along [0-11]": {"the hops in one period of r²SCAN's route, each in some orientation and sense": [4, 1, 3], "limiting hop": {"r²SCAN": 4, "PBEsol": 3, "RPBE": 4}, "migration barrier, eV": {"r²SCAN": 0.91, "PBEsol": 0.89, "RPBE": 0.84, "spread": "0.07 eV, or 8% of their mean size"}, "form 1 isn't on this route, whose barrier from its own lowest form is, in eV": {"r²SCAN": 0.76, "PBEsol": 0.74, "RPBE": 0.65}, "rates": {"r²SCAN unstable mode, i THz": 1.7, "r²SCAN Vineyard prefactor from form 1, in the fixed cell, THz": 17.0, "prefactor in a method with another limiting hop or lowest form, from r²SCAN's vibrations of those, as used, THz": {"PBEsol": 3.5}, "log10 of the passages over one such saddle each way, per second, over the number of defects in the lowest form": {"100 °C": {"r²SCAN": 0.9, "PBEsol": 0.6, "RPBE": 1.8, "spread": 1.2}, "300 °C": {"r²SCAN": 5.2, "PBEsol": 4.8, "RPBE": 5.8, "spread": 1.0}, "400 °C": {"r²SCAN": 6.4, "PBEsol": 5.9, "RPBE": 6.9, "spread": 1.0}}}, "log10 of the defect's own diffusion coefficient at 300 °C, in cm²/s": {"r²SCAN": -9.6, "PBEsol": -9.8, "RPBE": -9.1}, "limiting saddle, in r²SCAN": {"moving atoms": [{"element": "Si", "off the straight line": 0.6, "neighbours": {"Si": "2 at 2.38, 1 at 2.42, 1 at 2.68", "Ti": "1 at 2.56, 1 at 2.65"}, "Bader charge": -0.38}, {"element": "Si", "off the straight line": 0.06, "neighbours": {"Si": "1 at 2.37, 1 at 2.39", "Ti": "1 at 2.55, 1 at 2.74"}, "Bader charge": -0.35}], "structure": {"elements, in order": "Si24Ti12Si41Ti20", "positions": [[2.0328, 0.9618, 6.5], [7.9556, 0.9618, 6.5], [4.098, 4.9573, 6.5], [10.0208, 4.9573, 6.5], [3.994, 1.9978, 7.6947], [9.9168, 1.9978, 7.6947], [2.1368, 3.9213, 7.6947], [8.0596, 3.9213, 7.6947], [5.0982, 3.9213, 8.8893], [11.021, 3.9213, 8.8893], [1.0326, 1.9978, 8.8893], [6.9554, 1.9978, 8.8893], [2.2408, 6.8809, 6.5], [8.1636, 6.8809, 6.5], [4.306, 10.8764, 6.5], [10.2288, 10.8764, 6.5], [4.202, 7.9169, 7.6947], [10.1248, 7.9169, 7.6947], [2.3448, 9.8404, 7.6947], [8.2676, 9.8404, 7.6947], [5.3062, 9.8404, 8.8893], [11.229, 9.8404, 8.8893], [1.2406, 7.9169, 8.8893], [7.1634, 7.9169, 8.8893], [0.104, 2.9596, 6.5], [6.0268, 2.9596, 6.5], [0.0, 0.0, 7.6947], [5.9228, 0.0, 7.6947], [2.9614, 0.0, 8.8893], [8.8842, 0.0, 8.8893], [0.312, 8.8787, 6.5], [6.2348, 8.8787, 6.5], [0.208, 5.9191, 7.6947], [6.1308, 5.9191, 7.6947], [3.1694, 5.9191, 8.8893], [9.0922, 5.9191, 8.8893], [1.1287, 4.9682, 10.0925], [7.0536, 4.938, 10.0748], [5.0001, 0.9937, 10.0738], [10.9238, 0.934, 10.0647], [2.0518, 0.9515, 11.3337], [7.9827, 0.9421, 11.2713], [4.1114, 4.9708, 11.3039], [10.1163, 4.8977, 11.3891], [3.9144, 2.1039, 12.4877], [10.008, 1.8057, 12.4079], [2.0579, 4.0242, 12.545], [8.1432, 4.0555, 12.5226], [5.1475, 3.9244, 13.8806], [9.213, 2.1635, 14.6656], [0.976, 1.5404, 14.125], [7.0701, 1.924, 13.6552], [1.3111, 5.1018, 14.917], [6.7876, 5.2288, 15.0728], [4.9821, 1.5213, 14.8791], [10.987, 0.1764, 14.9358], [1.3579, 10.8742, 10.0717], [7.2215, 10.8984, 10.0098], [5.2236, 6.8739, 10.0746], [11.1259, 6.8686, 10.0611], [2.296, 6.8639, 11.326], [8.1512, 6.9114, 11.2637], [4.2663, 10.8972, 11.2985], [10.2819, 10.7599, 11.3178], [4.1741, 7.9809, 12.5021], [10.1321, 7.9898, 12.2745], [2.2975, 9.8292, 12.6328], [8.1941, 9.9493, 12.2574], [5.3301, 9.8862, 13.6447], [9.0548, 9.0127, 14.3516], [1.5335, 7.4525, 14.0996], [7.0948, 8.0387, 13.5665], [1.6054, 10.8721, 14.9066], [6.8503, 11.5094, 14.9272], [5.3566, 7.1173, 14.9221], [11.2938, 6.5024, 15.0326], [8.9674, 4.3646, 15.5197], [3.0531, 2.9773, 10.0806], [9.0028, 2.9564, 10.1062], [0.1265, 2.9162, 11.2982], [6.0929, 2.973, 11.4073], [0.0158, -0.1176, 12.4675], [5.8954, 0.0636, 12.3864], [3.555, 11.8866, 13.7155], [9.2469, 11.6601, 13.7107], [2.8946, 3.0601, 14.7574], [11.0997, 3.8519, 13.8807], [3.2713, 8.8853, 10.0928], [9.1801, 8.8798, 10.0246], [0.3705, 8.8491, 11.2495], [6.188, 8.9197, 11.2726], [0.2019, 6.0518, 12.4832], [6.1694, 5.9377, 12.5199], [3.4033, 5.9063, 13.6926], [9.1111, 6.1651, 13.7256], [3.3398, 8.9358, 14.851], [11.605, 9.1848, 14.0795]]}}}, "across [0-11]": {"the hops in one period of r²SCAN's route, each in some orientation and sense": [5, 2], "limiting hop": {"r²SCAN": 5, "PBEsol": 5, "RPBE": 5}, "migration barrier, eV": {"r²SCAN": 1.39, "PBEsol": 1.31, "RPBE": 1.25, "spread": "0.14 eV, or 11% of their mean size"}, "rates": {"r²SCAN unstable mode, i THz": 2.6, "r²SCAN Vineyard prefactor from form 1, in the fixed cell, THz": 16.0, "log10 of the passages over one such saddle each way, per second, over the number of defects in the lowest form": {"100 °C": {"r²SCAN": -5.6, "PBEsol": -4.5, "RPBE": -3.6, "spread": 2.0}, "300 °C": {"r²SCAN": 1.0, "PBEsol": 1.7, "RPBE": 2.2, "spread": 1.2}, "400 °C": {"r²SCAN": 2.8, "PBEsol": 3.4, "RPBE": 3.9, "spread": 1.1}}}, "log10 of the defect's own diffusion coefficient at 300 °C, in cm²/s": {"r²SCAN": -13.0, "PBEsol": -12.2, "RPBE": -11.8}, "limiting saddle, in r²SCAN": {"moving atoms": [{"element": "Si", "off the straight line": 1.06, "neighbours": {"Si": "1 at 2.27", "Ti": "1 at 2.54, 1 at 2.63"}, "Bader charge": -0.39}, {"element": "Si", "off the straight line": 0.48, "neighbours": {"Si": "1 at 2.27, 1 at 2.51, 1 at 2.72", "Ti": "1 at 2.50, 1 at 2.66, 1 at 2.85"}, "Bader charge": -0.82}, {"element": "Si", "off the straight line": 0.27, "neighbours": {"Si": "1 at 2.44, 1 at 2.51, 1 at 2.56, 1 at 2.87", "Ti": "1 at 2.56, 1 at 2.57, 1 at 3.12"}, "Bader charge": -0.43}], "structure": {"elements, in order": "Si24Ti12Si41Ti20", "positions": [[2.0328, 0.9618, 6.5], [7.9556, 0.9618, 6.5], [4.098, 4.9573, 6.5], [10.0208, 4.9573, 6.5], [3.994, 1.9978, 7.6947], [9.9168, 1.9978, 7.6947], [2.1368, 3.9213, 7.6947], [8.0596, 3.9213, 7.6947], [5.0982, 3.9213, 8.8893], [11.021, 3.9213, 8.8893], [1.0326, 1.9978, 8.8893], [6.9554, 1.9978, 8.8893], [2.2408, 6.8809, 6.5], [8.1636, 6.8809, 6.5], [4.306, 10.8764, 6.5], [10.2288, 10.8764, 6.5], [4.202, 7.9169, 7.6947], [10.1248, 7.9169, 7.6947], [2.3448, 9.8404, 7.6947], [8.2676, 9.8404, 7.6947], [5.3062, 9.8404, 8.8893], [11.229, 9.8404, 8.8893], [1.2406, 7.9169, 8.8893], [7.1634, 7.9169, 8.8893], [0.104, 2.9596, 6.5], [6.0268, 2.9596, 6.5], [0.0, 0.0, 7.6947], [5.9228, 0.0, 7.6947], [2.9614, 0.0, 8.8893], [8.8842, 0.0, 8.8893], [0.312, 8.8787, 6.5], [6.2348, 8.8787, 6.5], [0.208, 5.9191, 7.6947], [6.1308, 5.9191, 7.6947], [3.1694, 5.9191, 8.8893], [9.0922, 5.9191, 8.8893], [1.1429, 4.9596, 10.0576], [7.019, 4.9723, 10.0365], [5.0089, 0.9737, 10.0831], [10.9167, 0.9458, 10.0602], [2.1026, 0.9506, 11.3257], [7.9463, 0.9855, 11.2698], [4.0536, 4.9925, 11.3253], [10.0817, 4.847, 11.2917], [3.9697, 2.0687, 12.529], [9.9376, 2.0231, 12.286], [2.085, 3.8936, 12.631], [8.0186, 4.0473, 12.3164], [8.9466, 3.0767, 14.3754], [1.3916, 1.4239, 14.2575], [6.9975, 2.0642, 13.5985], [0.507, 5.4596, 14.8641], [7.0229, 5.8486, 14.9936], [5.162, 1.3509, 14.8996], [11.121, 0.4883, 15.0494], [1.3465, 10.89, 10.0912], [7.24, 10.8635, 10.0399], [5.2081, 6.8945, 10.0827], [11.1311, 6.8647, 10.0747], [2.2382, 6.883, 11.2916], [8.2071, 6.8566, 11.2935], [4.32, 10.8685, 11.2957], [10.3484, 10.833, 11.3813], [4.1379, 7.9734, 12.4714], [10.1781, 7.8004, 12.4551], [2.2505, 9.9249, 12.5842], [8.3074, 10.0412, 12.3815], [5.4073, 9.7668, 13.806], [8.9119, 9.5979, 14.7801], [1.2252, 7.8089, 13.6966], [7.5685, 7.8786, 13.6583], [1.6289, 10.948, 14.9374], [6.992, 11.2319, 14.9819], [5.2416, 7.313, 14.7837], [10.7896, 7.4282, 14.7887], [5.0324, 4.0268, 13.6376], [2.3399, 5.1246, 16.1591], [3.0563, 2.9846, 10.1009], [8.9717, 2.9607, 10.0342], [0.1546, 2.9318, 11.228], [6.0055, 3.0046, 11.3141], [0.0385, 0.138, 12.4897], [5.9314, 0.0418, 12.4811], [3.6939, 11.7851, 13.7198], [9.3462, 11.9706, 13.7322], [3.1247, 3.0445, 14.924], [11.4794, 3.0803, 14.0654], [3.2624, 8.8886, 10.078], [9.2055, 8.8896, 10.1047], [0.3281, 8.857, 11.2906], [6.2887, 8.8596, 11.3896], [0.2085, 5.8479, 12.4094], [6.1209, 5.9843, 12.4597], [3.0979, 5.9879, 13.7933], [9.2254, 5.7144, 13.7173], [3.2156, 8.9082, 14.7877], [11.4073, 9.7882, 13.9758]]}}}}, "for reference, copper's adatom on (111), calculated alike": {"migration barrier, eV": {"r²SCAN": 0.05, "PBEsol": 0.05, "RPBE": 0.05}, "activation energy, with its formation, eV": {"r²SCAN": 0.94, "PBEsol": 0.99, "RPBE": 0.75}}, "doubts": ["Some of these results are doubtful; see the notes after them."], "notes_on_the_results": {"doubts": ["The potential's search left paths untried or unsettled that might be lower.", "In r²SCAN the Si adatom on (100) forms for under 0.15 eV, so in equilibrium this face wouldn't stay in this form.", "In r²SCAN the Si vacancy on (100) forms for under 0.15 eV, so in equilibrium this face wouldn't stay in this form.", "In r²SCAN the Ti vacancy on (100) forms for under 0.15 eV, so in equilibrium this face wouldn't stay in this form."]}, "run_times": ["r²SCAN relaxation of the crystal, and its stresses in each functional, in the DFT code (6 atoms): 114 s on 16 vCPUs (AMD EPYC).", "r²SCAN relaxation of the clean face in the DFT code (48 atoms): 23 s on 16 vCPUs (AMD EPYC).", "r²SCAN relaxation, 12 runs (96 to 97 atoms): 9 to 13 s each on one H100.", "r²SCAN single point, with a search for lower electronic states, in the DFT code, 11 runs (96 to 97 atoms): 29 to 40 s each on one H100.", "PBEsol single point, with a search for lower electronic states, in the DFT code, 11 runs (96 to 97 atoms): 13 to 23 s each on one H100.", "RPBE single point, with a search for lower electronic states, in the DFT code, 11 runs (96 to 97 atoms): 14 to 20 s each on one H100.", "r²SCAN vibrations in the DFT code (96 atoms): 180 s on one H100.", "search for forms and paths on a learned potential (97 atoms): 6,272 s on 16 vCPUs (AMD EPYC).", "r²SCAN single points on proposed structures in the DFT code, 13 runs (97 atoms): 8 to 13 s each on one H100.", "r²SCAN climbing-image elastic band in the DFT code, 6 runs (97 atoms): 22 to 52 s each on one H100.", "r²SCAN vibrations, for some of the atoms, in the DFT code, 12 runs (97 atoms): 87 to 103 s each on one H100.", "search for forms and paths on a learned potential (97 atoms): 4,754 s on 32 vCPUs (Intel Xeon 6975P-C)."]}